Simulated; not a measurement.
{"formula": "ZrNi4Au", "space_group": "F-43m", "property": "orbital make-up of the electronic states", "method": {"name": "r²SCAN, with Löwdin's projections of the states", "program": "our DFT code", "known_error": "In our tests on 61 crystals, our DFT code and VASP agreed within 0.05 eV on a centre and 1 point on a share nine times in ten, but another choice of orbitals often changes a share by 10 to 60% of itself, and typically moves a centre by 0.1 eV, or by 0.3 for an early metal's d and 0.7 for a metal's p."}, "notes": ["Our DFT code projects the states on free atoms' orbitals, made orthogonal by Löwdin's method, and our own script averages over energy, so counts and shares are approximate.", "A shell's centre is the mean energy of the middle 80% of its filled states, over all its element's atoms, and its marks are the means around their 10% and 90% points. Its count includes its share of the bonds, so a formally empty shell has one too.", "Energies are from the Fermi level, and states are counted down to −12 eV, or −17 for Zr 4d. A shell may have gaps between its marks, so its centre is a mean and needn't be a level. Weight in a distant band can pull a mark far out, and the centre too.", "Densities of states are of both spins, and are converged to about 5%, except beside narrow peaks and in dips. Those at the Fermi level are averaged over about 0.1 eV, so beside a steep edge they take in its tail.", "The rest of the states lies in shells that aren't named, such as most elements' outer s, or in no orbital, as between the atoms. Most metals' empty p shells aren't projected on, so their neighbours' counts and shares take in part of that weight.", "These states are calculated without spin–orbit coupling, which would split Au 5d."], "caution": "The crystal's structure or ground state is in some doubt; see the notes after the results.", "values": {"filled_shells": {"Zr 4d": {"electrons_per_atom": 3.2, "centre_eV": -2.9, "lower_mark_eV": -5.9, "upper_mark_eV": -0.8}, "Ni 3d": {"electrons_per_atom": 8.9, "centre_eV": -1.89, "lower_mark_eV": -3.7, "upper_mark_eV": -0.6}, "Au 5d": {"electrons_per_atom": 9.6, "centre_eV": -5.13, "lower_mark_eV": -6.0, "upper_mark_eV": -2.4}}, "states_at_the_fermi_level_per_eV_per_atom": 0.46, "mean_states_per_eV_per_atom_in_ranges_from_the_fermi_level": {"−1.5 to 0 eV": 1.89, "−0.3 to 0 eV": 0.65, "0 to 0.3 eV": 0.46, "0 to 1.5 eV": 0.54}, "shares_at_the_fermi_level_percent": {"Ni 3d": 80, "Zr 4d": 7, "Au 5d": 1, "the rest": 12}, "states_at_the_fermi_level_per_eV_per_atom_of_its_element": {"Zr 4d": 0.21, "Ni 3d": 0.55, "Au 5d": 0.041}}, "structure": {"cell": {"a": 6.779}, "sites": [["Zr", "4a", 0, 0, 0], ["Ni", "16e", 0.6244, 0.6244, 0.6244], ["Au", "4c", 0.25, 0.25, 0.25]], "relaxed_in": "r²SCAN", "starting_structure": "a calculated one, made by putting other elements into a structure from the Materials Project or the Crystallography Open Database and relaxing it with the learned potential PET-OMat"}, "ground_state": {"method": "r²SCAN", "program": "our DFT code", "energy_above_hull_meV_per_atom": 0, "magnetic_order": "ferromagnetic", "kind_of_order_is_decided_in_this_method": false}, "notes_on_the_results": {"notes": ["Within 1.5 eV of the Fermi level the density of states, per eV and atom and averaged over about 0.1 eV, is highest (3.44) at −0.90 eV. It stays above half of that from −1.68 to −0.53 eV, which reaches beyond those 1.5 eV. Within 1.5 eV of the Fermi level it is lowest (0.24) at the upper end of that range.", "The remaining notes are on the crystal's structure and ground state.", "The magnetic order is undecided, since the lowest states are too close to rank with confidence. DFT often gives a metal weak moments that the real one lacks, so this one's may not be real."]}, "run_times": {"this_property": ["Our DFT code, r²SCAN single point with density of states (6 atoms, 9×9×9 k-mesh, 17×17×17 k-mesh for the density of states, spin-polarised): 56 s on 4 vCPUs (AMD EPYC)."]}}